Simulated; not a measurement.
{"formula": "HfCoBi", "space_group": "F-43m", "property": "dielectric response", "method": {"name": "r²SCAN perturbation theory, at 0 K", "program": "dft", "known_error": "In our tests of r²SCAN on salts of Pb or Bi, without spin–orbit coupling, the static permittivity was typically 17% from the measured one and up to 68% (12 crystals), and the electronic permittivity was typically 26% too low where it was over 10 (6 crystals)."}, "notes": ["The indices and the reflectance, at normal incidence, hold well below the gap and above the vibrations, and the polarisability is by Clausius and Mossotti's relation.", "The listed frequencies are harmonic, at Γ and transverse, with each degenerate set given once. Stability away from Γ wasn't calculated.", "The static permittivity is for a cell that keeps its shape, so it leaves out any part from a piezoelectric strain."], "caution": "Some of these results are doubtful; see the notes after them.", "values": {"static_permittivity": 26.6, "electronic_permittivity": 18.2, "ionic_permittivity": 8.35, "refractive_index": 4.27, "principal_refractive_indices": [4.267, 4.267, 4.267], "birefringence": 0.0, "reflectance_below_the_gap": 0.385, "electronic_polarisability_Å3_per_formula_unit": 11.8, "static_permittivity_tensor": [[26.6, 0, 0], [0, 26.6, 0], [0, 0, 26.6]], "electronic_permittivity_tensor": [[18.2, 0, 0], [0, 18.2, 0], [0, 0, 18.2]], "born_charges_e": [{"site": "Hf", "mean": 2.94}, {"site": "Co", "mean": -4.87}, {"site": "Bi", "mean": 1.93}], "infrared_active_frequencies_cm-1": [150, 219], "permittivity_that_each_adds": [0.18, 8.17], "other_optical_frequencies_cm-1": [], "highest_polar_longitudinal_frequency_cm-1": 264}, "structure": {"cell": {"a": 6.151}, "sites": [["Hf", "4a", 0, 0, 0], ["Co", "4c", 0.25, 0.25, 0.25], ["Bi", "4b", 0.5, 0.5, 0.5]], "relaxed_in": "r²SCAN", "starting_structure": "a calculated one, made by putting other elements into a structure from the Materials Project or the Crystallography Open Database and relaxing it with the learned potential PET-OMat"}, "ground_state": {"method": "r²SCAN", "program": "dft", "energy_above_hull_meV_per_atom": 0, "magnetic_order": "none"}, "notes_on_the_results": {"notes": ["The k-mesh may be coarse for the vibrations. It wasn't refined further, since a small error in their forces would change the static permittivity by under 4%.", "Of the 8.35 that the ions add to the mean permittivity, 8.17 comes from the vibration at 219 cm⁻¹ (kinetic energy 87% Co). The lowest vibration that adds 0.1 or more is at 150 cm⁻¹ (54% Hf and 46% Bi), and adds 0.18. The polar vibrations' mean frequency, weighted by what each adds and taken over inverse squares, is 216 cm⁻¹.", "The lowest optical vibration's kinetic energy is 54% Hf and 46% Bi, and the highest one's 87% Co.", "With so narrow a gap the electronic permittivity can be far off.", "The remaining notes are on the crystal's structure and ground state.", "Spin–orbit coupling narrows the gap in r²SCAN little, if at all. In our tests on such compounds of Pb, Bi or Po, that gap was typically 20 to 30% narrower than HSE06's, which may itself be too wide."]}, "run_times": {"this_property": ["r²SCAN DFPT Γ-point phonons, permittivity and Born charges with their ground state (3 atoms, 6×6×6 k-mesh, further k-points of its own for the field's response): 16 s on 4 vCPUs (AMD EPYC)."]}}